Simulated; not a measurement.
{"formula": "KScGe2Cl8", "space_group": "P-1", "property": "effective masses", "method": {"name": "r²SCAN+rVV10 without spin–orbit coupling or phonons, as the bare bands' conductivity masses, averaged over each edge's carriers at 300 K", "program": "The DFT code and BoltzTraP2 26.3.1", "known_error": "In our tests against HSE06 with spin–orbit coupling, r²SCAN's mean masses were 8% off for the electrons of 12 semiconductors and 13% off for the holes of nine, which were mostly too light."}, "notes": ["A carrier's mass is the harmonic mean over directions.", "The distance to the next band is the least at one k-point, among the states within 0.1 eV of the edge.", "Coordinates of k are in the reciprocal axes of the conventional cell.", "The remaining notes are on the crystal's structure and ground state.", "The gap of a halide in r²SCAN+rVV10 is typically 25 to 35% too narrow, by our tests."], "caution": "Some of these results are doubtful; see the notes after them.", "structure": {"cell": {"a": 5.882, "b": 7.012, "c": 8.001, "alpha": 91.07, "beta": 102.75, "gamma": 96.29}, "sites": [["K", "1a", 0, 0, 0], ["Sc", "1b", 0, 0, 0.5], ["Ge", "2i", 0.4732, 0.6164, 0.2611], ["Cl", "2i", 0.147, 0.7136, 0.379], ["Cl", "2i", 0.21, 0.2203, 0.3426], ["Cl", "2i", 0.2633, 0.6253, -0.0127], ["Cl", "2i", 0.3516, 0.0487, 0.7526]], "relaxed_in": "r²SCAN+rVV10", "starting_structure": "a calculated one from the Alexandria database"}, "values": {"electron_mass_mₑ": 2.8, "electron_masses_by_direction_mₑ": {"at 11° from [1−1−1]": 1.3, "at 22° from [111]": 3.7, "at 10° from [01−1]": 32}, "electron_mass_within_layers_mₑ": 2.5, "electron_density_of_states_mass_mₑ": 5.7, "effective_density_of_conduction_states_at_300_K_per_cm3": 3.4e+20, "conduction_bottom_at": "zone-boundary point k = (0.5, 0, 0)", "distance_to_the_next_conduction_band_eV": 0.1, "hole_mass_mₑ": 2.4, "hole_masses_by_direction_mₑ": {"at 16° from [110]": 1.1, "at 20° from [011]": 4.1, "at 28° from a": 8.1}, "hole_mass_within_layers_mₑ": 3.5, "hole_density_of_states_mass_mₑ": 3.8, "effective_density_of_valence_states_at_300_K_per_cm3": 1.9e+20, "valence_top_at": "zone-boundary point k = (0.5, 0, −0.5)", "distance_to_the_next_valence_band_eV": 0.19}, "ground_state": {"method": "r²SCAN+rVV10", "program": "dft", "energy_above_hull_meV_per_atom": 48, "magnetic_order": "none"}, "notes_on_the_results": {"notes": ["HSE06 puts the conduction bottom at zone-boundary point k = (−0.5, 0.5, 0.5), so the electrons' masses may differ from these.", "The remaining notes are on the crystal's structure and ground state.", "The crystal's relaxation moved far from the starting structure."]}, "run_times": {"this_property": ["r²SCAN+rVV10 single point with band energies, 5 runs (12 atoms, 36 k-points): from 16 s (bands at 98 k-points) to 21 s (bands at 320 k-points) on 16 vCPUs (Intel Xeon), summing to 87 s.", "BoltzTraP2, band interpolation and Boltzmann transport (12 atoms, 5 bands, 626 irreducible k-points): 7 s on 4 vCPUs (Intel Xeon).", "Together these used 24 vCPU-minutes."]}}